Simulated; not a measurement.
{"formula": "NaLiRhF5", "space_group": "C2/c", "property": "Bader charges", "method": {"name": "r²SCAN, with Bader's analysis of the density", "program": "our DFT code", "known_error": "In our tests on over 100 crystals, our DFT code's and VASP's mean charges of an element differed by 0.01 e in the median, and by about 0.3 e at most, in perchlorates, where our DFT code's match a calculation with all the electrons."}, "notes": ["Sites are numbered by element in the order of the structure's list, and are given only where an element's atoms differ by 0.05 e or more.", "A Bader charge is not an oxidation state: in a salt it's usually smaller, and in an alloy it also counts how the atoms share the space.", "Our own script averages the atoms' charges, and gives any maximum of the density on a bond between two like atoms of a non-metal or metalloid to those atoms.", "The remaining notes are on the crystal's structure and ground state.", "In our tests on compounds of Rh, Ir, Pd, Pt or Au with oxygen or a halogen, the gap in r²SCAN was typically 30 to 50% narrower than HSE06's, which may itself be too wide."], "structure": {"cell": {"a": 6.483, "b": 9.165, "c": 7.171, "beta": 112.34}, "sites": [["Na", "4e", 0, 0.3514, 0.25], ["Li", "4e", 0, 0.6883, 0.25], ["Rh", "4a", 0, 0, 0], ["F", "4e", 0, 0.0933, 0.25], ["F", "8f", 0.1243, 0.1904, 0.6208], ["F", "8f", 0.1872, 0.4403, 0.9362]], "relaxed_in": "r²SCAN", "starting_structure": "a calculated one from the Alexandria database"}, "values": {"mean_charges_e": {"Na": 0.92, "Li": 0.91, "Rh": 1.68, "F": -0.7}, "charges_of_unlike_sites_e": {"F1": -0.62, "F2": -0.72, "F3": -0.72}, "mean_basin_volumes_Å3": {"Na": 8.9, "Li": 2.9, "Rh": 12.0, "F": 14.9}}, "ground_state": {"method": "r²SCAN", "program": "our DFT code", "energy_above_hull_meV_per_atom": 15, "magnetic_order": "none"}, "run_times": {"this_property": ["Our DFT code, r²SCAN single point with Bader charges (16 atoms, 192 k-points): 6 s on 16 vCPUs (Intel Xeon)."]}}